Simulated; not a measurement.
{"formula": "Cu3SnS4", "space_group": "I-42m", "property": "orbital make-up of the electronic states", "method": {"name": "r²SCAN, with Löwdin's projections of the states", "program": "our DFT code", "known_error": "In our tests on 61 crystals, our DFT code and VASP agreed within 0.05 eV on a centre and 1 point on a share nine times in ten, but another choice of orbitals often changes a share by 10 to 60% of itself, and typically moves a centre by 0.1 eV, or by 0.3 for an early metal's d and 0.7 for a metal's p."}, "notes": ["Our DFT code projects the states on free atoms' orbitals, made orthogonal by Löwdin's method, and our own script averages over energy, so counts and shares are approximate.", "A shell's centre is the mean energy of the middle 80% of its filled states, over all its element's atoms, and its marks are the means around their 10% and 90% points. Its count includes its share of the bonds, so a formally empty shell has one too.", "Energies are from the Fermi level, and states are counted down to −12 eV, or −17 for Sn 5s, Sn 5p and S 3p. A shell may have gaps between its marks, so its centre is a mean and needn't be a level. Weight in a distant band can pull a mark far out, and the centre too.", "Densities of states are of both spins, and are converged to about 5%, except beside narrow peaks and in dips. Those at the Fermi level are averaged over about 0.1 eV, so beside a steep edge they take in its tail.", "The rest of the states lies in shells that aren't named, such as most elements' outer s, or in no orbital, as between the atoms. Most metals' empty p shells aren't projected on, so their neighbours' counts and shares take in part of that weight.", "These states are calculated without spin–orbit coupling, which would split Sn 5p."], "structure": {"cell": {"a": 5.341, "c": 10.765}, "sites": [["Cu", "2a", 0, 0, 0], ["Cu", "4d", 0, 0.5, 0.25], ["Sn", "2b", 0, 0, 0.5], ["S", "8i", 0.2367, 0.2367, 0.1315]], "relaxed_in": "r²SCAN", "starting_structure": "a calculated one from the Alexandria database"}, "values": {"filled_shells": {"Cu 3d": {"electrons_per_atom": 9.6, "centre_eV": -2.15, "lower_mark_eV": -4.1, "upper_mark_eV": -0.8}, "Sn 5s": {"electrons_per_atom": 1.3, "centre_eV": -8.69, "lower_mark_eV": -14.4, "upper_mark_eV": -3.9}, "Sn 5p": {"electrons_per_atom": 2.0, "centre_eV": null, "lower_mark_eV": null, "upper_mark_eV": -1.5}, "S 3p": {"electrons_per_atom": 4.8, "centre_eV": -3.91, "lower_mark_eV": -6.0, "upper_mark_eV": -0.7}}, "states_at_the_fermi_level_per_eV_per_atom": 0.48, "mean_states_per_eV_per_atom_in_ranges_from_the_fermi_level": {"−1.5 to 0 eV": 1.01, "−0.3 to 0 eV": 0.73, "0 to 0.3 eV": 0.33, "0 to 1.5 eV": 0.095}, "shares_at_the_fermi_level_percent": {"S 3p": 48, "Cu 3d": 46, "Sn 5p": 1, "the rest": 4}, "states_at_the_fermi_level_per_eV_per_atom_of_its_element": {"Cu 3d": 0.6, "Sn 5s": 0.012, "Sn 5p": 0.042, "S 3p": 0.47}}, "ground_state": {"method": "r²SCAN", "program": "our DFT code", "energy_above_hull_meV_per_atom": 0, "magnetic_order": "none"}, "notes_on_the_results": {"notes": ["Part of Sn 5p lies far down, among the s bands, which pull its lower mark down to −13.7 eV, and can pull its centre too, which comes out at −6.28 eV, so neither is given as a value.", "Within 1.5 eV of the Fermi level the density of states, per eV and atom and averaged over about 0.1 eV, is highest (1.52) at −1.40 eV. It stays above half of that from −1.78 to −0.58 eV, which reaches beyond those 1.5 eV. Unaveraged, it is under 0.002, as in a gap or a very light band, from about +0.53 to +1.13 eV."]}, "run_times": {"this_property": ["Our DFT code, r²SCAN single point with density of states (8 atoms, 8×8×8 k-mesh, 14×14×14 k-mesh for the density of states): 24 s on 16 vCPUs (AMD EPYC)."]}}